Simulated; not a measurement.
{"title": "A matched pair for the selective deposition of Ru: Ru(EtCp)₂, with HBpin as the inhibitor, on Ru(0001) and on Si₃N₄", "precursor": "Ru(EtCp)₂ [bis(ethylcyclopentadienyl)ruthenium]", "inhibitor": "HBpin [pinacolborane]", "series": ["Selective deposition: Ru(EtCp)₂ [bis(ethylcyclopentadienyl)ruthenium], after each inhibitor, on two surfaces. The first is bare Ru(0001), and the second is amorphous Si₃N₄ with 4.3 NH₂ and 4.3 NH per nm²"], "method": "Plane-wave PAW DFT, on periodic slabs. Learned potentials quenched any glass and proposed the poses and paths, and r²SCAN+rVV10 refined the lowest, so it gives the structures, bond lengths and charges. The other functionals' energies are single points on those structures, with hybrids only where the slab has a gap. A lower pose or path may exist, and only a few sorts of first reaction were searched. On a layer those were up to three sorts at what is left of the surface, and one attack on the inhibitor.", "known_errors": "Such calculations failed our test of whether they predict a measured selectivity. A kinetic rule, which we fixed beforehand, turned their energies into a call of growth on one surface, on the other, or with no selectivity. It was right for 22 of 50 published cases (44%), where always saying “no selectivity” is right for 25. Of the 25 selective cases it got 6 and had 3 backwards, and it called 9 of the other 25 selective. Where all the functionals agreed it was right for 19 of 38. On 24 further cases it got 11, as does that same guess. This tests the slabs, the energies and that rule together, and says nothing of any one energy's accuracy. The simpler comparisons of rates that are given here weren't tested themselves, and neither they nor the methods' agreement should be read as a forecast of whether or where a film grows. Each surface is one small, ideal patch, which is taken to stay as it is. A rate is that of the most reactive site that was found, however scarce, so a face with few such sites can seem as reactive as one with many. Steps, grain boundaries, dirt, later reactions, the precursor's decomposition in the gas and the growth of nuclei are left out, so a ratio of first steps' rates isn't a film's selectivity. This method's transition states missed our check against measurements: r²SCAN+rVV10 put 18 of 19, mostly of small molecules on silicon and metals, lower against the gas than experiments do, and was off by 0.38 eV on average (76% of their mean size, or 3.7 decades in a rate at 250 °C), and rev-vdW-DF2 by 0.30 eV (59%). A second check judged r²SCAN+rVV10's mean errors by pass marks that we fixed beforehand. Its measurements are mostly of small molecules, and its desorptions mostly of weakly bound ones, near 200 K. The 55 free-energy barriers to desorption from metals were 22% off, mostly too high, which passes, but is no better than guessing one value for all (rev-vdW-DF2 was 30% off, mostly too low, and misses). Without Au and Ag r²SCAN+rVV10's error is 32%, which would miss. The 31 on bare oxides and graphite were 18% off, which passes (rev-vdW-DF2 was 29% off, and misses). The 20 prefactors of desorption were 1.5 decades off, mostly too high, which only just passes, but is no better than guessing one value for all. The 16 free-energy barriers to a first reaction on metals were 26% off, mostly too low, which misses (rev-vdW-DF2 was 26% off, mostly too low, and misses). The 14 free-energy barriers to a layer's decomposition on metals were 51% off, mostly too high, which misses, and is no better than guessing one value for all (rev-vdW-DF2 was 50% off, and misses). The worst was four times too high, in a perfect layer that left its fragments no free site, and 3 more layers gave no value. The 10 chances that a precursor reacts at a collision were 4.2 decades off, too high in 8, which misses, and is no better than guessing one value for all (rev-vdW-DF2 was 4.0 decades off, too high in 8, and misses). About half of those references are our estimates from the dose that saturates a face, whereas the calculation is for its best site. The 12 chances that H₂ or CH₄ reacts at a collision with a metal were 1.6 decades off, too high in 12, which passes (rev-vdW-DF2 was 1.0 decades off, too high in 10, and passes). The 43 full layers' densities were 27% off, which misses. On metals the outcome was right for 42 of 43 molecules that react on heating, and 18 of 27 that leave whole, which misses. Another 5 of its slowest cases hadn't ended. No rate was checked for a precursor of Mo, Ru or Hf, on a native oxide, or for any precursor on a layer. The Si₃N₄ slab isn't in its lowest form. The values here count from the slab as it was prepared, unless they say otherwise.", "definitions": "Energies are electronic ones, in eV, with no zero-point term. A binding energy, a top and a reaction energy count from the surface and the molecule apart, and are negative where they lie lower. A reaction's top is its highest saddle, or what stands in for one, and its products may lie higher still. Its barrier is that top above the whole molecule's bound state, as it's given. No barrier was searched between that state and the gas or a path's start, so the desorption barrier is taken as the binding's size. A reaction's values are those of the site where its path was followed, and its product may lie lower at another. A table of the fastest reaction's rates takes each method's own fastest at each temperature. But on a layer each reaction's way in from the gas was followed too, and gives the top where it's the harder step. A star marks what is bound to the surface, and ·H a molecule or ligand that has taken up a hydrogen.", "rates": {"about": "Rates are by transition-state theory, from each named method's energies on r²SCAN+rVV10's structures, with a value for each temperature. The spread is the range of the methods' logarithms. rev-vdW-DF2 and optB88-vdW are close kin, so their agreement shows little. Gases are ideal, with their translation, rigid rotation, symmetry number and spin. Calculated vibrations are r²SCAN+rVV10's harmonic ones, of the whole molecule and of the surface's light atoms that it engages. A small imaginary one counts as real, and any under 50 cm⁻¹ is raised to that. Estimated vibrations come from a rule of ours, which turns a gas's rigid motions into soft vibrations and is fitted to calculated ones, so their prefactors are only typical ones. On 919 calculated states, most of them outside that fit, it misses the free energy's thermal part by 12% on average (about 13-fold in a rate at 280 °C), and by far more with bulky ligands, so it's shifted to match a like calculated state where there is one. For a bulky precursor that is bonded or reacting on an insulator's layer, that shift instead comes from fits of ours to how tightly its structure is held, made on about 4,000 calculated states. With each face left out in turn, they miss those states' thermal part by 5% on average (about threefold in a rate at 250 °C). They're less sure in the most crowded states, and at a top that is no saddle. On a conductor's layer the same fits are used, and are less sure, since they were made on insulators. They're corrected there by half of their mean miss on the clean face, for that precursor or else for others. Every site is taken to cover 0.2 nm², to match the calculated one, to ignore its neighbours and to trap each molecule that strikes it while it's empty. Desorption follows from that by detailed balance. “At once” marks a constant over kT/h, about 10¹³ s⁻¹, where this theory fails and no spread is given. A reaction's rate is how fast an unreacted site is converted for good, if that were its only reaction. A product can fall back until its by-product leaves, or until a further step uses it up, which is assumed to take a second. Only the time that a site spends unreacted is counted, so a rate can exceed that step's. An H atom that splits off an arriving molecule on a metal is assumed not to return. The rate includes the wait for a molecule, so it can't exceed the collisions, and methods that all reach that limit may still differ on the barrier. Tunnelling, other conformers and a weakly bound molecule's free gliding are left out, so the spread isn't the whole error. These are single steps on an ideal face, and not rates of growth.", "celsius": [150, 250, 350], "pressures_Pa": {"precursor": 10, "inhibitor": 100}}, "surfaces": {"Ru(0001)": {"is": "bare Ru(0001)", "work_function_eV": {"r²SCAN+rVV10": 5.15}}, "Si₃N₄": {"is": "amorphous Si₃N₄ with 4.3 NH₂ and 4.3 NH per nm²", "note": "This is one patch of 1.2 nm² of one glass, whose sites differ from each other and from other patches'. Its top has tetrahedra that share an edge, which may be unusually reactive.", "slab's_band_edges_from_the_vacuum_eV": {"r²SCAN+rVV10": {"highest_filled": -4.53, "lowest_empty": -0.76}, "HSE06-D3(BJ)": {"highest_filled": -5.15, "lowest_empty": -0.75}}}}, "precursor_on_the_clean_surfaces": {"Ru(0001)": {"cell": "1.01 nm², 64 atoms before the gas, 3×3 k-points and 510 eV", "doubts": ["Some of these results are doubtful; see the notes after them."], "whole_molecule": {"held_by": "3 bonds between its Ru and the face's Ru and 5 bonds between its C and the face's Ru", "shortest_distances_Å": {"its Ru to the face's Ru": 2.56, "its C to the face's Ru": 2.14}, "its_most_stretched_bond": "Ru–C, by 114%", "bader_charge_of_the_bound_molecule_e": -0.38, "binding_energy_eV": {"r²SCAN+rVV10": -3.15, "rev-vdW-DF2": -2.7, "optB88-vdW": -2.62, "spread": "0.53 eV (17%)"}, "vibrations": "calculated", "desorption": {"log10_prefactor_per_second_at_250_C": 18.1, "log10_rate_constant_per_second": {"r²SCAN+rVV10": [-20.3, -13.0, -8.0], "rev-vdW-DF2": [-15.0, -8.6, -4.3], "optB88-vdW": [-14.0, -7.9, -3.7], "spread": [6.3, 5.1, 4.3]}}}, "fastest_reaction_by_r²SCAN+rVV10_at_250_C": {"equation": "Ru(EtCp)₂ → C₁₄H₁₇Ru* + H*, by C–H scission", "doubts": ["Its top is the highest structure on the lowest way through all that DFT's search calculated, and may be no true saddle.", "Some of these results are doubtful; see the notes after them."], "sort": "scission of one of its C–H bonds", "lengths_at_its_top_Å": {"C–H, parting": 1.44}, "bader_charge_of_the_gas's_atoms_at_its_end_e": -0.59, "barrier_eV": {"r²SCAN+rVV10": 0.21, "rev-vdW-DF2": 0.18, "optB88-vdW": 0.22, "spread": "0.04 eV (19%)"}, "reaction_energy_eV": {"r²SCAN+rVV10": -3.94, "rev-vdW-DF2": -3.44, "optB88-vdW": -3.31, "spread": "0.63 eV (16%)"}, "vibrations": "calculated", "log10_prefactor_per_second_at_250_C": 13.0, "notes_on_the_results": {"doubts": ["An approximate top stands in for its transition state, so its rate is rough.", "On its path the molecule comes near its periodic image, so the values include that contact."]}}, "log10_rate_of_the_fastest_reaction_per_site_per_second": {"r²SCAN+rVV10": [4.2, 4.1, 4.1], "rev-vdW-DF2": [4.2, 4.1, 4.1], "optB88-vdW": [4.2, 4.1, 4.1], "spread": [0.0, 0.0, 0.0]}, "other_reactions": [{"equation": "Ru(EtCp)₂ → Ru(EtCp)* + EtCp*", "no_result": "DFT followed it, but its top, its product or its rate was unsound, so its values are left out. As calculated it wasn't clearly faster than those that are given, though it might be."}], "notes_on_the_results": {"doubts": ["The bound molecule comes within 2.3 Å of its periodic image, so its energy includes that contact.", "The bound molecule has a bond far longer than in the gas (Ru–C, by 114%), so it's only loosely called whole. Its binding, and the barriers that count from it, are those of a molecule that has already opened or partly come apart."]}}, "Si₃N₄": {"cell": "1.16 nm², 105 atoms before the gas, 1×1 k-points and 510 eV", "doubts": ["Some of these results are doubtful; see the notes after them."], "whole_molecule": {"held_by": "no bond or hydrogen bond, going by distances", "shortest_distances_Å": {"its H to the face's Si": 2.65}, "bader_charge_of_the_bound_molecule_e": -0.01, "binding_energy_eV": {"r²SCAN+rVV10": -0.91, "rev-vdW-DF2": -0.8, "optB88-vdW": -1.08, "HSE06-D3(BJ)": -1.05, "ωB97M-V": -1.04, "spread": "0.28 eV (31%)"}, "vibrations": "calculated", "desorption": {"log10_prefactor_per_second_at_250_C": 17.6, "log10_rate_constant_per_second": {"r²SCAN+rVV10": [8.0, 9.8, 11.0], "rev-vdW-DF2": [9.3, 10.9, 12.0], "optB88-vdW": [6.0, 8.2, 9.7], "HSE06-D3(BJ)": [6.3, 8.5, 9.9], "ωB97M-V": [6.5, 8.6, 10.0], "spread": [3.3, 2.7, 2.3]}}}, "fastest_reaction_by_r²SCAN+rVV10_at_250_C": {"equation": "N–H* + Ru(EtCp)₂ → N–Ru(EtCp)* + EtCpH", "doubts": ["Some of these results are doubtful; see the notes after them."], "sort": "exchange of its EtCp with the face's N–H", "lengths_at_its_top_Å": {"N–H, parting": 1.43, "H–C, forming": 1.29, "Ru–N, forming": 2.11}, "barrier_eV": {"r²SCAN+rVV10": 2.53, "rev-vdW-DF2": 2.42, "optB88-vdW": 2.37, "HSE06-D3(BJ)": 2.73, "ωB97M-V": 3.03, "spread": "0.66 eV (26%)"}, "reaction_energy_with_the_by_product_in_the_gas_eV": {"r²SCAN+rVV10": 1.74, "rev-vdW-DF2": 1.67, "optB88-vdW": 1.47, "HSE06-D3(BJ)": 1.69, "ωB97M-V": 1.82, "spread": "0.35 eV (20%)"}, "desorption_barrier_of_the_by_product_eV": {"r²SCAN+rVV10": 0.66, "rev-vdW-DF2": 0.56, "optB88-vdW": 0.74, "HSE06-D3(BJ)": 0.54, "ωB97M-V": 0.48, "spread": "0.26 eV (39%)"}, "vibrations": "calculated", "log10_prefactor_per_second_at_250_C": 12.3, "notes_on_the_results": {"doubts": ["A stretch of its way has no located saddle, and a higher one may lie there.", "A path with a saddle 0.18 eV lower was passed over, for its poorer product or its other stages."]}}, "log10_rate_of_the_fastest_reaction_per_site_per_second": {"r²SCAN+rVV10": [-20.0, -16.4, -14.0], "rev-vdW-DF2": [-20.1, -16.5, -14.1], "optB88-vdW": [-16.2, -13.4, -11.4], "HSE06-D3(BJ)": [-20.8, -17.1, -14.5], "ωB97M-V": [-24.4, -20.1, -17.0], "spread": [8.2, 6.7, 5.6]}, "notes_on_the_results": {"doubts": ["The bound molecule comes within 2.7 Å of its periodic image, so its energy includes that contact."]}}}, "inhibitor_on_the_clean_surfaces": {"Si₃N₄": {"cell": "1.16 nm², 105 atoms before the gas, 1×1 k-points and 540 eV", "whole_molecule": {"held_by": "1 bond between its B and the face's N and 1 hydrogen bond between its O and the face's H", "shortest_distances_Å": {"its B to the face's N": 1.66, "its O to the face's H": 2.18}, "its_most_stretched_bond": "B–O, by 7%", "bader_charge_of_the_bound_molecule_e": -0.07, "binding_energy_eV": {"r²SCAN+rVV10": -0.94, "rev-vdW-DF2": -0.85, "optB88-vdW": -1.0, "HSE06-D3(BJ)": -1.01, "ωB97M-V": -0.99, "spread": "0.16 eV (17%)"}, "vibrations": "calculated", "desorption": {"log10_prefactor_per_second_at_250_C": 18.3, "log10_rate_constant_per_second": {"r²SCAN+rVV10": [8.4, 10.3, 11.6], "rev-vdW-DF2": [9.5, 11.2, 12.3], "optB88-vdW": [7.7, 9.8, 11.1], "HSE06-D3(BJ)": [7.5, 9.6, 11.0], "ωB97M-V": [7.8, 9.9, 11.2], "spread": [2.0, 1.6, 1.3]}}}, "fastest_reaction_by_r²SCAN+rVV10_at_250_C": {"equation": "N–H* + HBpin → N–B(pin)* + H₂", "sort": "exchange of its H with the face's N–H", "lengths_at_its_top_Å": {"N–H, parting": 1.33, "B–H, parting": 1.41, "H–H, forming": 0.96, "B–N, forming": 1.49}, "barrier_eV": {"r²SCAN+rVV10": 0.99, "rev-vdW-DF2": 1.01, "optB88-vdW": 1.04, "HSE06-D3(BJ)": 1.04, "ωB97M-V": 1.24, "spread": "0.25 eV (25%)"}, "top_eV": {"r²SCAN+rVV10": 0.06, "rev-vdW-DF2": 0.17, "optB88-vdW": 0.04, "HSE06-D3(BJ)": 0.02, "ωB97M-V": 0.25, "spread": "0.23 eV"}, "reaction_energy_with_the_by_product_in_the_gas_eV": {"r²SCAN+rVV10": -1.13, "rev-vdW-DF2": -1.05, "optB88-vdW": -1.24, "HSE06-D3(BJ)": -1.15, "ωB97M-V": -1.16, "spread": "0.19 eV (17%)"}, "the_same_with_the_product_settled_to_a_lower_form_which_the_rates_do_not_use_eV": {"r²SCAN+rVV10": -1.23, "rev-vdW-DF2": -1.16, "optB88-vdW": -1.33, "HSE06-D3(BJ)": -1.24, "ωB97M-V": -1.26, "spread": "0.17 eV (14%)"}, "desorption_barrier_of_the_by_product_eV": {"r²SCAN+rVV10": 0.06, "rev-vdW-DF2": 0.07, "optB88-vdW": 0.09, "HSE06-D3(BJ)": 0.08, "ωB97M-V": 0.07, "spread": "0.03 eV"}, "vibrations": "calculated", "log10_prefactor_per_second_at_250_C": 12.4}, "log10_rate_of_the_fastest_reaction_per_site_per_second": {"r²SCAN+rVV10": [-0.9, -0.9, -0.9], "rev-vdW-DF2": [-2.2, -2.0, -1.8], "optB88-vdW": [-0.7, -0.8, -0.8], "HSE06-D3(BJ)": [-0.5, -0.6, -0.6], "ωB97M-V": [-3.3, -2.8, -2.5], "spread": [2.8, 2.2, 1.9]}}}, "inhibitor_layers": {"Ru(0001)": {"form": "a layer of BC₆H₁₂O₂ from HBpin, held by B–Ru and O–Ru bonds (HBpin → BC₆H₁₂O₂* + ½ H₂)", "molecules_in_the_cell": 4, "molecules_per_nm2": 2.5, "height_Å": 5.9, "bonds_to_the_face": {"B–Ru": {"for_each_molecule": 1.5, "mean_Å": 2.27}, "O–Ru": {"for_each_molecule": 1.0, "mean_Å": 2.24}}, "share_of_the_face_hidden_from_above": 0.91, "widest_opening_from_above_Å": 1.5, "widest_opening_with_one_missing_Å": 5.1, "energy_of_adding_the_first_eV": {"r²SCAN+rVV10": -1.46, "rev-vdW-DF2": -1.14, "optB88-vdW": -1.14, "spread": "0.32 eV (22%)"}}, "Si₃N₄": {"form": "a layer of BC₆H₁₂O₂ from HBpin, held by B–N bonds, in place of some of the face's H (HBpin + H* → BC₆H₁₂O₂* + H₂)", "molecules_in_the_cell": 2, "molecules_per_nm2": 1.7, "height_Å": 5.5, "bonds_to_the_face": {"B–N": {"for_each_molecule": 1.0, "mean_Å": 1.41}}, "hydrogen_bonds": {"the face's N–H to its O": {"for_each_molecule": 0.5, "mean_Å": 2.26}}, "share_of_the_face_hidden_from_above": 0.62, "widest_opening_from_above_Å": 3.8, "widest_opening_with_one_missing_Å": 7.8, "face's_protons_left_in_the_cell": {"N–H": 13}, "energy_of_adding_the_first_eV": {"r²SCAN+rVV10": -1.25, "rev-vdW-DF2": -1.21, "optB88-vdW": -1.36, "HSE06-D3(BJ)": -1.27, "ωB97M-V": -1.27, "spread": "0.15 eV (12%)"}}}, "precursor_on_a_full_layer": {"Ru(0001)": {"cell": "1.57 nm², with 184 atoms in the slab and its layer, 2×2 k-points and a cutoff of 540 eV", "not_searched": ["The clean face's reaction Ru(EtCp)₂ → Ru(EtCp)* + EtCp* wasn't searched here."], "whole_molecule": {"held_by": "no bond or hydrogen bond, going by distances", "shortest_distances_Å": {"its C to an inhibitor's H": 2.62}, "height_of_its_Ru_above_the_undisturbed_layer's_highest_heavy_atom_Å": 2.6, "bader_charge_of_the_bound_molecule_e": 0.0, "binding_energy_eV": {"r²SCAN+rVV10": -0.65, "rev-vdW-DF2": -0.55, "optB88-vdW": -0.81, "spread": "0.26 eV (40%)"}, "vibrations": "estimated", "desorption": {"log10_prefactor_per_second_at_250_C": 18.2, "log10_rate_constant_per_second": {"r²SCAN+rVV10": [11.8, 13.0, "at once"], "rev-vdW-DF2": ["at once", "at once", "at once"], "optB88-vdW": [10.0, 11.6, 12.6]}}}, "fastest_reaction_by_r²SCAN+rVV10_at_250_C": {"equation": "Ru(EtCp)₂ → C₁₄H₁₇Ru* + H*, by C–H scission", "doubts": ["Some of these results are doubtful; see the notes after them."], "sort": "scission of one of its C–H bonds", "lengths_at_its_top_Å": {"C–H, parting": 1.58}, "barrier_eV": {"r²SCAN+rVV10": 1.83, "rev-vdW-DF2": 2.07, "optB88-vdW": 2.09, "spread": "0.26 eV (14%)"}, "reaction_energy_eV": {"r²SCAN+rVV10": 0.43, "rev-vdW-DF2": 0.84, "optB88-vdW": 0.61, "spread": "0.41 eV (95%)"}, "vibrations": "estimated", "log10_prefactor_per_second_at_250_C": 11.9, "notes_on_the_results": {"doubts": ["By r²SCAN+rVV10 at 250 °C its H could return within a second, so its rate holds only if that H is carried off."]}}, "log10_rate_of_the_fastest_reaction_per_site_per_second": {"r²SCAN+rVV10": [-15.2, -12.8, -11.1], "rev-vdW-DF2": [-19.1, -16.0, -13.8], "optB88-vdW": [-16.4, -13.7, -11.9], "spread": [3.9, 3.2, 2.7]}}, "Si₃N₄": {"cell": "1.16 nm², with 145 atoms in the slab and its layer, 1×1 k-points and a cutoff of 540 eV", "whole_molecule": {"held_by": "no bond or hydrogen bond, going by distances", "shortest_distances_Å": {"its H to an inhibitor's H": 2.18}, "height_of_its_Ru_above_the_undisturbed_layer's_highest_heavy_atom_Å": 0.2, "bader_charge_of_the_bound_molecule_e": 0.0, "binding_energy_eV": {"r²SCAN+rVV10": -0.74, "rev-vdW-DF2": -0.65, "optB88-vdW": -0.98, "HSE06-D3(BJ)": -0.78, "ωB97M-V": -0.9, "spread": "0.33 eV (45%)"}, "vibrations": "estimated", "desorption": {"log10_prefactor_per_second_at_250_C": 18.2, "log10_rate_constant_per_second": {"r²SCAN+rVV10": [10.7, 12.2, "at once"], "rev-vdW-DF2": [11.9, "at once", "at once"], "optB88-vdW": [7.8, 9.8, 11.2], "HSE06-D3(BJ)": [10.3, 11.9, 12.9], "ωB97M-V": [8.8, 10.7, 11.9], "spread": [4.1, null, null]}}}, "fastest_reaction_by_r²SCAN+rVV10_at_250_C": {"equation": "N–H* + Ru(EtCp)₂ → N–Ru(EtCp)* + EtCpH", "sort": "exchange of its EtCp with the face's N–H", "lengths_at_its_top_Å": {"N–H, parting": 1.47, "H–C, forming": 1.26, "Ru–N, forming": 2.15}, "barrier_eV": {"r²SCAN+rVV10": 2.64, "rev-vdW-DF2": 2.65, "optB88-vdW": 2.46, "HSE06-D3(BJ)": 2.83, "ωB97M-V": 3.03, "spread": "0.57 eV (22%)"}, "reaction_energy_with_the_by_product_in_the_gas_eV": {"r²SCAN+rVV10": 2.61, "rev-vdW-DF2": 2.56, "optB88-vdW": 2.21, "HSE06-D3(BJ)": 2.67, "ωB97M-V": 2.64, "spread": "0.46 eV (18%)"}, "desorption_barrier_of_the_by_product_eV": {"r²SCAN+rVV10": 1.19, "rev-vdW-DF2": 0.99, "optB88-vdW": 1.21, "HSE06-D3(BJ)": 1.1, "ωB97M-V": 1.15, "spread": "0.22 eV (18%)"}, "vibrations": "estimated", "log10_prefactor_per_second_at_250_C": 11.7}, "log10_rate_of_the_fastest_reaction_per_site_per_second": {"r²SCAN+rVV10": [-26.2, -20.8, -17.7], "rev-vdW-DF2": [-26.2, -21.6, -18.6], "optB88-vdW": [-21.4, -16.8, -14.3], "HSE06-D3(BJ)": [-27.1, -22.1, -18.9], "ωB97M-V": [-27.6, -22.8, -19.5], "spread": [6.2, 6.0, 5.2]}}}, "precursor_on_a_layer_with_one_molecule_missing": {"Si₃N₄": {"cell": "1.16 nm², with 125 atoms in the slab and its layer, 1×1 k-points and a cutoff of 540 eV", "whole_molecule": {"held_by": "no bond or hydrogen bond, going by distances", "shortest_distances_Å": {"its H to the face's Si": 2.9}, "height_of_its_Ru_above_the_undisturbed_layer's_highest_heavy_atom_Å": -0.9, "bader_charge_of_the_bound_molecule_e": -0.01, "binding_energy_eV": {"r²SCAN+rVV10": -1.12, "rev-vdW-DF2": -1.05, "optB88-vdW": -1.49, "HSE06-D3(BJ)": -1.25, "ωB97M-V": -1.3, "spread": "0.44 eV (39%)"}, "vibrations": "estimated", "desorption": {"log10_prefactor_per_second_at_250_C": 18.2, "log10_rate_constant_per_second": {"r²SCAN+rVV10": [6.2, 8.5, 10.1], "rev-vdW-DF2": [7.1, 9.2, 10.7], "optB88-vdW": [1.8, 5.0, 7.1], "HSE06-D3(BJ)": [4.7, 7.3, 9.1], "ωB97M-V": [4.1, 6.9, 8.7], "spread": [5.3, 4.2, 3.6]}}}, "fastest_reaction_by_r²SCAN+rVV10_at_250_C": {"equation": "N–H* + Ru(EtCp)₂ → N–Ru(EtCp)* + EtCpH", "sort": "exchange of its EtCp with the face's N–H", "lengths_at_its_top_Å": {"N–H, parting": 1.41, "H–C, forming": 1.28, "Ru–N, forming": 2.14}, "reaction_energy_with_the_by_product_in_the_gas_eV": {"r²SCAN+rVV10": 2.08, "rev-vdW-DF2": 2.02, "optB88-vdW": 1.73, "HSE06-D3(BJ)": 1.98, "ωB97M-V": 2.08, "spread": "0.35 eV (17%)"}, "desorption_barrier_of_the_by_product_eV": {"r²SCAN+rVV10": 1.11, "rev-vdW-DF2": 1.04, "optB88-vdW": 1.27, "HSE06-D3(BJ)": 0.99, "ωB97M-V": 0.94, "spread": "0.33 eV (30%)"}, "vibrations": "estimated", "log10_prefactor_per_second_at_250_C": 13.1}}}, "comparison": {"about": "These are calculated steps on ideal slabs, and no forecast of whether or where a film grows, even where the methods agree. A rule that we built on such steps called 22 of 50 published cases of selective deposition rightly (44%), where always saying “no selectivity” gets 25. What follows comes from the same states as the rates above. The precursor's uptake is how often an empty site gains it for at least a second. Where the bound molecule stays that long, every collision is assumed to count, less any that a calculated saddle before that state turns back. Otherwise it's the collisions times the chance of its likeliest reaction that leaves its central atom there. It has a range where a product can fall back or carry that atom off, or where the whole molecule, if it ignored its neighbours, would fill most sites but leaves within a second, as the further step that uses that state up takes a second or no time. Where r²SCAN+rVV10 has a by-product leave within that second, its calculated exit is the further step, and gives no range. By our own criterion the inhibitor stays where a lone molecule takes the layer's form within 100 s at 100 Pa, and then can't return to the gas within a second. A form that loses an H to a metal, or an acidic one to a bare metallic nitride's N or a metal's adsorbed O (whose hop to the metal is assumed), stays instead unless it's over 0.2 eV uphill in free energy, with that H adsorbed or gone as H₂ at 0.1 Pa, and always where we lack the H's energy. The layer is then taken to be complete, unless heat removes one of its molecules, or takes one over the top of a scission on a metal (other than a β hydrogen's), within a second, which may only thin it, and the precursor then has no rate. Nor has it where a form that wouldn't last crosses such a top, or loses one of two fragments other than H, sooner than it returns to the gas. Otherwise, where no form stays the surface is taken to be clean, though a few molecules may still break there, and where only another form does, whose layer wasn't calculated, the precursor has no rate. A layer is full by our own cut-off on what a further molecule gains, and a missing molecule's site is as it was before the inhibitor came. Further bonds, cross-links and reactions of a molecule's leftover ligands are left out, and only a few sorts of loss were searched. A form that has given off a by-product is assumed not to return, though on a hydroxylated oxide it might, by taking a neighbouring OH's proton.", "the_inhibitor's_fate": {"Ru(0001)": {"note": "These leave out its decomposition, which has no calculated rate.", "r²SCAN+rVV10": ["stays unless it decomposes", "stays unless it decomposes", "stays unless it decomposes"], "rev-vdW-DF2": ["stays unless it decomposes", "stays unless it decomposes", "stays unless it decomposes"]}, "Si₃N₄": {"note": "These leave out its decomposition, which has no calculated rate.", "r²SCAN+rVV10": ["stays", "stays", "stays"], "rev-vdW-DF2": ["reacts too slowly to stay", "stays", "stays"], "optB88-vdW": ["stays", "stays", "stays"], "HSE06-D3(BJ)": ["stays", "stays", "stays"], "ωB97M-V": ["reacts too slowly to stay", "reacts too slowly to stay", "reacts too slowly to stay"]}}, "log10_of_the_precursor's_uptake_on_Ru(0001)_over_that_on_Si₃N₄": {"without the inhibitor": {"r²SCAN+rVV10": [24.2, 20.6, 18.1], "rev-vdW-DF2": [24.3, 20.7], "optB88-vdW": [20.4, 17.5, 15.5]}}, "at_250_C": {"the inhibitor": "By r²SCAN+rVV10, on Ru(0001) the inhibitor stays unless it decomposes, and on Si₃N₄ it stays. On Ru(0001) no rate is given for the layer's loss by heat or H₂. On Si₃N₄ one more molecule would still lower the free energy, by about 0.8 eV, so a real layer may be denser, and may block better. On Si₃N₄ no rate is given for the layer's loss by heat or H₂. By ωB97M-V, on Si₃N₄ it reacts too slowly to stay. The film's own surface is like Ru(0001), so in this model further doses of the inhibitor would fare on the film as they do there.", "without the inhibitor": "By r²SCAN+rVV10, on Ru(0001) the precursor binds by 3.2 eV and stays, and is assumed to be taken up at every collision, which is an upper limit, as any barrier on its way in is left out. On Ru(0001) its bound state already has a bond far longer than in the gas, and so is partly reacted. On Si₃N₄ the precursor is taken up by reacting (N–H* + Ru(EtCp)₂ → N–Ru(EtCp)* + EtCpH), at under 10^-10 s⁻¹. On Si₃N₄ part of that reaction's way has no calculated top, so the rate may be too high. On Si₃N₄ that reaction may have an easier way than the one that is given, so the rate may be too low. Its calculated uptake is at least tenfold faster on Ru(0001) by all 3 methods."}}, "run_times": {"about": "Measured hours of all the calculations that this pair draws on, most of which other records share. A card is a GPU.", "programs": ["dft", "dft", "PET-MAD-S 1.6.0", "dft-python", "simple-dftd3 1.7"], "r²SCAN+rVV10": {"core_hours": 1595.08, "card_hours": 0.31}, "rev-vdW-DF2": {"core_hours": 141.29}, "optB88-vdW": {"core_hours": 156.43}, "HSE06-D3(BJ)": {"core_hours": 38.7, "card_hours": 0.06}, "ωB97M-V": {"core_hours": 190.35, "card_hours": 0.09}, "searches, and other runs": {"core_hours": 461.63, "card_hours": 0.23}}}